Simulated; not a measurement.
{"formula": "C8H4MnO4", "space_group": "P2/c", "property": "infrared spectrum", "method": {"name": "r²SCAN+rVV10, from the harmonic vibrations at Γ and the Born charges, with those charges from Berry phases, and with the electronic permittivity in HSE06", "program": "dft", "known_error": "In our tests of r²SCAN on 200 measured infrared and Raman lines of 41 crystals, half of the frequencies were within 1.6% and nine in ten within 7%, soft ones worst, but no intensity was compared with a measurement; none of those tests was on a magnet."}, "notes": ["In our tests HSE06's electronic permittivity was 5% below the measured one in MnO, and 7 to 25% below PBEsol+U's in four oxides.", "By symmetry, the optical modes are 25Ag + 26Bg, seen in Raman spectra alone; and 24Au + 24Bu, seen in infrared spectra alone.", "Only a few kinds of bond are examined in naming a mode's motion, so it may also stretch others.", "The lines are at their harmonic, transverse frequencies. Stability away from Γ wasn't calculated. Intensities are areas, averaged over directions and for a mole of the formula as it's written. A relative one has the largest as 100, and is null where symmetry forbids the line. Brackets give the direction of the field that is absorbed. Only the main shares of the kinetic energy are given.", "Harmonic stretches of bonds to H lie several per cent above the real ones.", "The remaining notes are on the crystal's structure and ground state.", "Without a U, the gap in r²SCAN+rVV10 of a compound with moments on an open d shell can be several times too narrow.", "r²SCAN+rVV10 can choose the wrong magnetic order, or give one to a crystal that really has none."], "caution": "Some of these results are doubtful; see the notes after them.", "structure": {"cell": {"a": 4.643, "b": 13.312, "c": 6.166, "beta": 114.97}, "sites": [["Mn", "2e", 0, 0.0548, 0.25], ["H", "4g", 0.2707, 0.492, 0.9076], ["H", "4g", 0.4499, 0.3292, 0.4378], ["C", "4g", 0.1541, 0.4211, 0.8384], ["C", "4g", 0.1568, 0.239, 0.8396], ["C", "4g", 0.3082, 0.3308, 0.9252], ["C", "4g", 0.3441, 0.1477, 0.9603], ["O", "4g", 0.2015, 0.0697, 0.9876], ["O", "4g", 0.3598, 0.1547, 0.4576]], "relaxed_in": "r²SCAN+rVV10", "starting_structure": "a measured one from the Crystallography Open Database"}, "values": {"infrared_active_lines": 48, "strongest_line_cm-1": 1541, "its_intensity_km_per_mol": 2453, "total_intensity_km_per_mol": 5619, "highest_polar_longitudinal_frequency_cm-1": 3202, "lines": [{"frequency_cm-1": 27, "symmetry": "Bu (⊥ b)", "relative_intensity": 0, "raman_active": false, "kinetic_energy": "C 65%, O 17%", "motion": "turns C₈H₄O₄ groups"}, {"frequency_cm-1": 48, "symmetry": "Bg", "relative_intensity": null, "raman_active": true, "kinetic_energy": "C 85%"}, {"frequency_cm-1": 83, "symmetry": "Bu (⊥ b)", "relative_intensity": 0, "raman_active": false, "kinetic_energy": "C 48%, O 37%", "motion": "turns C₈H₄O₄ groups"}, {"frequency_cm-1": 86, "symmetry": "Bg", "relative_intensity": null, "raman_active": true, "kinetic_energy": "O 47%, C 37%"}, {"frequency_cm-1": 101, "symmetry": "Bg", "relative_intensity": null, "raman_active": true, "kinetic_energy": "C 43%, O 30%, Mn 25%", "motion": "shifts C₈H₄O₄ groups"}, {"frequency_cm-1": 136, "symmetry": "Ag", "relative_intensity": null, "raman_active": true, "kinetic_energy": "C 63%, O 29%"}, {"frequency_cm-1": 147, "symmetry": "Au (∥ b)", "relative_intensity": 0, "raman_active": false, "kinetic_energy": "O 46%, C 45%", "motion": "turns C₈H₄O₄ groups"}, {"frequency_cm-1": 156, "symmetry": "Ag", "relative_intensity": null, "raman_active": true, "kinetic_energy": "C 69%, O 19%", "motion": "bends C₈H₄O₄ groups"}, {"frequency_cm-1": 162, "symmetry": "Bu (⊥ b)", "relative_intensity": 3, "raman_active": false, "kinetic_energy": "Mn 44%, C 34%, O 19%"}, {"frequency_cm-1": 163, "symmetry": "Bg", "relative_intensity": null, "raman_active": true, "kinetic_energy": "O 53%, C 26%, Mn 18%", "motion": "turns C₈H₄O₄ groups"}, {"frequency_cm-1": 176, "symmetry": "Bg", "relative_intensity": null, "raman_active": true, "kinetic_energy": "Mn 42%, O 33%, C 22%"}, {"frequency_cm-1": 178, "symmetry": "Ag", "relative_intensity": null, "raman_active": true, "kinetic_energy": "O 60%, Mn 29%"}, {"frequency_cm-1": 179, "symmetry": "Au (∥ b)", "relative_intensity": 0, "raman_active": false, "kinetic_energy": "C 49%, O 38%", "motion": "bends C₈H₄O₄ groups"}, {"frequency_cm-1": 186, "symmetry": "Ag", "relative_intensity": null, "raman_active": true, "kinetic_energy": "Mn 57%, O 37%"}, {"frequency_cm-1": 191, "symmetry": "Au (∥ b)", "relative_intensity": 0, "raman_active": false, "kinetic_energy": "O 91%", "motion": "bends C₈H₄O₄ groups"}, {"frequency_cm-1": 192, "symmetry": "Bu (⊥ b)", "relative_intensity": 6, "raman_active": false, "kinetic_energy": "O 48%, Mn 38%"}, {"frequency_cm-1": 208, "symmetry": "Ag", "relative_intensity": null, "raman_active": true, "kinetic_energy": "O 69%, C 23%"}, {"frequency_cm-1": 209, "symmetry": "Bg", "relative_intensity": null, "raman_active": true, "kinetic_energy": "C 49%, O 22%, Mn 22%", "motion": "bends C₈H₄O₄ groups"}, {"frequency_cm-1": 211, "symmetry": "Bu (⊥ b)", "relative_intensity": 2, "raman_active": false, "kinetic_energy": "C 40%, O 30%, Mn 24%", "motion": "bends C₈H₄O₄ groups"}, {"frequency_cm-1": 249, "symmetry": "Bg", "relative_intensity": null, "raman_active": true, "kinetic_energy": "Mn 64%, C 19%"}, {"frequency_cm-1": 256, "symmetry": "Au (∥ b)", "relative_intensity": 2, "raman_active": false, "kinetic_energy": "Mn 58%, C 26%"}, {"frequency_cm-1": 269, "symmetry": "Bg", "relative_intensity": null, "raman_active": true, "kinetic_energy": "O 76%, C 19%", "motion": "bends C₈H₄O₄ groups"}, {"frequency_cm-1": 290, "symmetry": "Bu (⊥ b)", "relative_intensity": 4, "raman_active": false, "kinetic_energy": "O 56%, C 31%", "motion": "bends C₈H₄O₄ groups"}, {"frequency_cm-1": 293, "symmetry": "Bg", "relative_intensity": null, "raman_active": true, "kinetic_energy": "O 47%, C 46%", "motion": "bends C₈H₄O₄ groups"}, {"frequency_cm-1": 304, "symmetry": "Bu (⊥ b)", "relative_intensity": 2, "raman_active": false, "kinetic_energy": "O 58%, C 26%", "motion": "bends C₈H₄O₄ groups"}, {"frequency_cm-1": 334, "symmetry": "Ag", "relative_intensity": null, "raman_active": true, "kinetic_energy": "O 82%, C 15%", "motion": "bends C₈H₄O₄ groups"}, {"frequency_cm-1": 361, "symmetry": "Au (∥ b)", "relative_intensity": 1, "raman_active": false, "kinetic_energy": "O 73%, C 18%", "motion": "bends C₈H₄O₄ groups"}, {"frequency_cm-1": 370, "symmetry": "Bu (⊥ b)", "relative_intensity": 1, "raman_active": false, "kinetic_energy": "O 53%, C 38%", "motion": "bends C₈H₄O₄ groups"}, {"frequency_cm-1": 402, "symmetry": "Bg", "relative_intensity": null, "raman_active": true, "kinetic_energy": "O 51%, C 36%", "motion": "bends C₈H₄O₄ groups"}, {"frequency_cm-1": 426, "symmetry": "Bu (⊥ b)", "relative_intensity": 0, "raman_active": false, "kinetic_energy": "C 66%, H 19%", "motion": "bends C₈H₄O₄ groups"}, {"frequency_cm-1": 426, "symmetry": "Bg", "relative_intensity": null, "raman_active": true, "kinetic_energy": "C 65%, H 19%", "motion": "bends C₈H₄O₄ groups"}, {"frequency_cm-1": 434, "symmetry": "Ag", "relative_intensity": null, "raman_active": true, "kinetic_energy": "C 52%, O 39%", "motion": "bends C₈H₄O₄ groups"}, {"frequency_cm-1": 436, "symmetry": "Au (∥ b)", "relative_intensity": 2, "raman_active": false, "kinetic_energy": "C 46%, O 45%", "motion": "bends C₈H₄O₄ groups"}, {"frequency_cm-1": 484, "symmetry": "Ag", "relative_intensity": null, "raman_active": true, "kinetic_energy": "O 60%, C 34%", "motion": "bends C₈H₄O₄ groups"}, {"frequency_cm-1": 486, "symmetry": "Au (∥ b)", "relative_intensity": 1, "raman_active": false, "kinetic_energy": "O 63%, C 32%", "motion": "bends C₈H₄O₄ groups"}, {"frequency_cm-1": 557, "symmetry": "Ag", "relative_intensity": null, "raman_active": true, "kinetic_energy": "C 52%, O 37%", "motion": "bends C₈H₄O₄ groups"}, {"frequency_cm-1": 559, "symmetry": "Au (∥ b)", "relative_intensity": 0, "raman_active": false, "kinetic_energy": "C 55%, O 35%", "motion": "bends C₈H₄O₄ groups"}, {"frequency_cm-1": 605, "symmetry": "Bu (⊥ b)", "relative_intensity": 1, "raman_active": false, "kinetic_energy": "C 53%, O 36%", "motion": "bends C₈H₄O₄ groups"}, {"frequency_cm-1": 606, "symmetry": "Bg", "relative_intensity": null, "raman_active": true, "kinetic_energy": "C 53%, O 35%", "motion": "bends C₈H₄O₄ groups"}, {"frequency_cm-1": 654, "symmetry": "Au (∥ b)", "relative_intensity": 0, "raman_active": false, "kinetic_energy": "C 83%", "motion": "bends C₈H₄O₄ groups"}, {"frequency_cm-1": 660, "symmetry": "Ag", "relative_intensity": null, "raman_active": true, "kinetic_energy": "C 84%", "motion": "bends C₈H₄O₄ groups"}, {"frequency_cm-1": 698, "symmetry": "Bu (⊥ b)", "relative_intensity": 5, "raman_active": false, "kinetic_energy": "C 52%, O 39%", "motion": "bends C₈H₄O₄ groups"}, {"frequency_cm-1": 701, "symmetry": "Bg", "relative_intensity": null, "raman_active": true, "kinetic_energy": "C 53%, O 34%", "motion": "bends C₈H₄O₄ groups"}, {"frequency_cm-1": 716, "symmetry": "Ag", "relative_intensity": null, "raman_active": true, "kinetic_energy": "C 81%", "motion": "bends C₈H₄O₄ groups"}, {"frequency_cm-1": 718, "symmetry": "Au (∥ b)", "relative_intensity": 0, "raman_active": false, "kinetic_energy": "C 81%", "motion": "bends C₈H₄O₄ groups"}, {"frequency_cm-1": 731, "symmetry": "Bg", "relative_intensity": null, "raman_active": true, "kinetic_energy": "H 51%, C 37%", "motion": "bends C₈H₄O₄ groups"}, {"frequency_cm-1": 736, "symmetry": "Bu (⊥ b)", "relative_intensity": 8, "raman_active": false, "kinetic_energy": "H 52%, C 38%", "motion": "bends C₈H₄O₄ groups"}, {"frequency_cm-1": 806, "symmetry": "Bg", "relative_intensity": null, "raman_active": true, "kinetic_energy": "C 70%, H 22%", "motion": "bends C₈H₄O₄ groups"}, {"frequency_cm-1": 807, "symmetry": "Bu (⊥ b)", "relative_intensity": 0, "raman_active": false, "kinetic_energy": "C 66%, H 26%", "motion": "bends C₈H₄O₄ groups"}, {"frequency_cm-1": 826, "symmetry": "Au (∥ b)", "relative_intensity": 1, "raman_active": false, "kinetic_energy": "O 57%, C 40%", "motion": "stretches C–C symmetrically"}, {"frequency_cm-1": 830, "symmetry": "Ag", "relative_intensity": null, "raman_active": true, "kinetic_energy": "C 72%, H 16%", "motion": "bends C₈H₄O₄ groups"}, {"frequency_cm-1": 831, "symmetry": "Au (∥ b)", "relative_intensity": 0, "raman_active": false, "kinetic_energy": "C 77%", "motion": "bends C₈H₄O₄ groups"}, {"frequency_cm-1": 834, "symmetry": "Ag", "relative_intensity": null, "raman_active": true, "kinetic_energy": "O 55%, C 42%", "motion": "stretches C–C symmetrically"}, {"frequency_cm-1": 862, "symmetry": "Bu (⊥ b)", "relative_intensity": 1, "raman_active": false, "kinetic_energy": "C 60%, O 34%", "motion": "bends C₈H₄O₄ groups"}, {"frequency_cm-1": 864, "symmetry": "Bg", "relative_intensity": null, "raman_active": true, "kinetic_energy": "C 58%, O 36%", "motion": "bends C₈H₄O₄ groups"}, {"frequency_cm-1": 908, "symmetry": "Ag", "relative_intensity": null, "raman_active": true, "kinetic_energy": "H 62%, C 36%", "motion": "bends C₈H₄O₄ groups"}, {"frequency_cm-1": 922, "symmetry": "Au (∥ b)", "relative_intensity": 0, "raman_active": false, "kinetic_energy": "H 66%, C 33%", "motion": "bends C₈H₄O₄ groups"}, {"frequency_cm-1": 973, "symmetry": "Bu (⊥ b)", "relative_intensity": 0, "raman_active": false, "kinetic_energy": "H 69%, C 31%", "motion": "bends C₈H₄O₄ groups"}, {"frequency_cm-1": 975, "symmetry": "Bg", "relative_intensity": null, "raman_active": true, "kinetic_energy": "H 69%, C 30%", "motion": "bends C₈H₄O₄ groups"}, {"frequency_cm-1": 998, "symmetry": "Ag", "relative_intensity": null, "raman_active": true, "kinetic_energy": "H 75%, C 25%", "motion": "bends C₈H₄O₄ groups"}, {"frequency_cm-1": 1007, "symmetry": "Au (∥ b)", "relative_intensity": 0, "raman_active": false, "kinetic_energy": "H 76%, C 24%", "motion": "bends C₈H₄O₄ groups"}, {"frequency_cm-1": 1071, "symmetry": "Au (∥ b)", "relative_intensity": 0, "raman_active": false, "kinetic_energy": "C 65%, H 33%", "motion": "stretches C–C symmetrically"}, {"frequency_cm-1": 1081, "symmetry": "Ag", "relative_intensity": null, "raman_active": true, "kinetic_energy": "C 65%, H 33%", "motion": "stretches C–C symmetrically"}, {"frequency_cm-1": 1101, "symmetry": "Bu (⊥ b)", "relative_intensity": 0, "raman_active": false, "kinetic_energy": "C 65%, H 25%"}, {"frequency_cm-1": 1115, "symmetry": "Bg", "relative_intensity": null, "raman_active": true, "kinetic_energy": "C 73%"}, {"frequency_cm-1": 1160, "symmetry": "Bu (⊥ b)", "relative_intensity": 1, "raman_active": false, "kinetic_energy": "C 46%, H 39%"}, {"frequency_cm-1": 1169, "symmetry": "Bg", "relative_intensity": null, "raman_active": true, "kinetic_energy": "H 48%, C 41%"}, {"frequency_cm-1": 1172, "symmetry": "Au (∥ b)", "relative_intensity": 0, "raman_active": false, "kinetic_energy": "C 54%, H 31%, O 15%", "motion": "stretches C–C"}, {"frequency_cm-1": 1174, "symmetry": "Ag", "relative_intensity": null, "raman_active": true, "kinetic_energy": "C 51%, H 34%", "motion": "stretches C–C"}, {"frequency_cm-1": 1181, "symmetry": "Au (∥ b)", "relative_intensity": 0, "raman_active": false, "kinetic_energy": "H 91%", "motion": "bends C₈H₄O₄ groups"}, {"frequency_cm-1": 1218, "symmetry": "Ag", "relative_intensity": null, "raman_active": true, "kinetic_energy": "H 88%", "motion": "bends C₈H₄O₄ groups"}, {"frequency_cm-1": 1279, "symmetry": "Bu (⊥ b)", "relative_intensity": 1, "raman_active": false, "kinetic_energy": "H 64%, C 34%", "motion": "bends C₈H₄O₄ groups"}, {"frequency_cm-1": 1283, "symmetry": "Bg", "relative_intensity": null, "raman_active": true, "kinetic_energy": "H 60%, C 38%", "motion": "bends C₈H₄O₄ groups"}, {"frequency_cm-1": 1359, "symmetry": "Bu (⊥ b)", "relative_intensity": 11, "raman_active": false, "kinetic_energy": "C 69%, O 26%", "motion": "stretches C–O"}, {"frequency_cm-1": 1366, "symmetry": "Au (∥ b)", "relative_intensity": 0, "raman_active": false, "kinetic_energy": "C 97%", "motion": "stretches C–C antisymmetrically"}, {"frequency_cm-1": 1367, "symmetry": "Ag", "relative_intensity": null, "raman_active": true, "kinetic_energy": "C 96%", "motion": "stretches C–C antisymmetrically"}, {"frequency_cm-1": 1372, "symmetry": "Bg", "relative_intensity": null, "raman_active": true, "kinetic_energy": "C 68%, O 28%", "motion": "stretches C–O"}, {"frequency_cm-1": 1388, "symmetry": "Au (∥ b)", "relative_intensity": 55, "raman_active": false, "kinetic_energy": "C 66%, O 30%", "motion": "stretches C–O"}, {"frequency_cm-1": 1427, "symmetry": "Ag", "relative_intensity": null, "raman_active": true, "kinetic_energy": "C 65%, O 31%", "motion": "stretches C–O symmetrically"}, {"frequency_cm-1": 1455, "symmetry": "Bu (⊥ b)", "relative_intensity": 4, "raman_active": false, "kinetic_energy": "C 59%, H 38%"}, {"frequency_cm-1": 1475, "symmetry": "Bg", "relative_intensity": null, "raman_active": true, "kinetic_energy": "C 53%, H 43%"}, {"frequency_cm-1": 1498, "symmetry": "Au (∥ b)", "relative_intensity": 1, "raman_active": false, "kinetic_energy": "C 67%, H 32%", "motion": "stretches C–C"}, {"frequency_cm-1": 1502, "symmetry": "Ag", "relative_intensity": null, "raman_active": true, "kinetic_energy": "C 68%, H 31%", "motion": "stretches C–C"}, {"frequency_cm-1": 1535, "symmetry": "Bg", "relative_intensity": null, "raman_active": true, "kinetic_energy": "C 71%, O 25%", "motion": "stretches C–O antisymmetrically"}, {"frequency_cm-1": 1541, "symmetry": "Bu (⊥ b)", "relative_intensity": 100, "raman_active": false, "kinetic_energy": "C 72%, O 26%", "motion": "stretches C–O antisymmetrically"}, {"frequency_cm-1": 1545, "symmetry": "Ag", "relative_intensity": null, "raman_active": true, "kinetic_energy": "C 72%, O 26%", "motion": "stretches C–O antisymmetrically"}, {"frequency_cm-1": 1556, "symmetry": "Au (∥ b)", "relative_intensity": 7, "raman_active": false, "kinetic_energy": "C 72%, O 26%", "motion": "stretches C–O antisymmetrically"}, {"frequency_cm-1": 1610, "symmetry": "Ag", "relative_intensity": null, "raman_active": true, "kinetic_energy": "C 90%", "motion": "stretches C–C"}, {"frequency_cm-1": 1611, "symmetry": "Au (∥ b)", "relative_intensity": 0, "raman_active": false, "kinetic_energy": "C 91%", "motion": "stretches C–C"}, {"frequency_cm-1": 1622, "symmetry": "Bu (⊥ b)", "relative_intensity": 0, "raman_active": false, "kinetic_energy": "C 90%", "motion": "stretches C–C antisymmetrically"}, {"frequency_cm-1": 1628, "symmetry": "Bg", "relative_intensity": null, "raman_active": true, "kinetic_energy": "C 88%", "motion": "stretches C–C antisymmetrically"}, {"frequency_cm-1": 3171, "symmetry": "Bu (⊥ b)", "relative_intensity": 0, "raman_active": false, "kinetic_energy": "H 92%", "motion": "stretches C–H"}, {"frequency_cm-1": 3173, "symmetry": "Bg", "relative_intensity": null, "raman_active": true, "kinetic_energy": "H 92%", "motion": "stretches C–H"}, {"frequency_cm-1": 3177, "symmetry": "Au (∥ b)", "relative_intensity": 0, "raman_active": false, "kinetic_energy": "H 92%", "motion": "stretches C–H"}, {"frequency_cm-1": 3179, "symmetry": "Ag", "relative_intensity": null, "raman_active": true, "kinetic_energy": "H 92%", "motion": "stretches C–H"}, {"frequency_cm-1": 3189, "symmetry": "Bg", "relative_intensity": null, "raman_active": true, "kinetic_energy": "H 92%", "motion": "stretches C–H"}, {"frequency_cm-1": 3189, "symmetry": "Bu (⊥ b)", "relative_intensity": 0, "raman_active": false, "kinetic_energy": "H 92%", "motion": "stretches C–H"}, {"frequency_cm-1": 3201, "symmetry": "Au (∥ b)", "relative_intensity": 1, "raman_active": false, "kinetic_energy": "H 91%", "motion": "stretches C–H"}, {"frequency_cm-1": 3204, "symmetry": "Ag", "relative_intensity": null, "raman_active": true, "kinetic_energy": "H 92%", "motion": "stretches C–H"}]}, "ground_state": {"method": "r²SCAN+rVV10", "program": "dft", "energy_above_hull_meV_per_atom": 187, "magnetic_order": "antiferromagnetic"}, "notes_on_the_results": {"notes": ["The Born charges, as means over directions and each element's atoms, are 2.45 for Mn, 0.08 for H, 0.42 for C and −1.54 for O. A line's dipole needn't follow from the mean Born charges, since their principal values run from −0.62 to 3.12 for C and from −2.86 to −0.59 for O.", "The polar mode at 27 cm⁻¹ is so soft that a small error in the forces would move it far.", "The lowest vibration at Γ, at 27 cm⁻¹, is too near zero to tell whether the crystal would distort."]}, "run_times": {"this_property": ["r²SCAN+rVV10 finite-difference Γ-point phonons with their ground state (68 atoms, 24 k-points, spin-polarised): 30 min on 16 vCPUs (AMD EPYC).", "r²SCAN+rVV10 single point with Berry-phase polarisation, 52 runs (68 atoms, 60 k-points, spin-polarised): 28 s to 1.8 min each on 16 vCPUs, summing to 57 min.", "HSE06 single point (68 atoms, 8 k-points, spin-polarised): 72 s on 16 vCPUs (AMD EPYC).", "HSE06 DFPT permittivity and Born charges with their ground state (68 atoms, 8 k-points, further k-points of its own for the field's response, spin-polarised): 7.5 min on 32 vCPUs (AMD EPYC).", "Together these used 28 vCPU-hours."]}}